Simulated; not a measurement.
{"film": "amorphous In–Ga oxide (In:Ga = 1:5)", "defect": "an oxygen vacancy", "method": "Plane-wave PAW DFT in VASP 6.6.1, with the potentials In_d, Ga_d_GW, Zn, O and H, at 450 eV, in a periodic amorphous cell of about 72 metal atoms, made self-consistent at the one k-point (¼, ¼, ¼). Each run begins with a rough one in PBEsol, which in a charged cell gives a BRMIX warning, as it starts from neutral atoms. Every run is a single point at a structure that r²SCAN relaxed in our DFT code, in a cell that a learned potential had quenched. A defect's structure is a minimum from a search about one site. It needn't be the lowest there, nor its charge the stable one. The cell has one defect for about 100 O, and a uniform background cancels any charge. Its O are matched to the perfect film's by the least movement, which also names any vacant site, and a distance from the defect is from the nearest of that site and its H. The O K edge is the absorption of X-rays by one O's 1s electron, in the dipole approximation, as the mean of three polarisations. The cell is made self-consistent, without spin, with a whole 1s electron or half of one taken from that O and from the cell, in the meta-GGA r²SCAN or LAK. With that density held, the empty levels are found at four special k-points. A line's energy is its level, plus the cost in total energy of the whole hole in the same functional, plus one constant for each method, which puts crystalline ZnO's highest peak at 537.6 eV, the median of seven published spectra, which span 1.1 eV. Lines are Gaussians, 1 eV wide at half height, and there are no vibrations or excitations of a second electron. Everything is for 528 to 548 eV. The edge is where the cross-section first reaches 0.25 Mb, the mean energy is weighted by it, and a peak is a maximum that stands out by 3% of the highest. An initial-state shift is the depth of r²SCAN's 1s level with no hole, less the mean in the perfect cell. For that, the levels of the half of the atoms that lie furthest from the defect are aligned with the perfect cell's. The O is the hydroxyl's, or at a vacancy the one within 4 Å whose level the vacancy changes most, up or down. It's compared with the O at the same site of the perfect film. A film's spectrum would be the mean over all its O. The initial-state shifts aren't corrected for the charged defect's periodic images or background. In, Ga and Zn count as bonded to O within 2.65, 2.35 and 2.5 Å, and to H within 2.45, 2.2 and 2.25, and H to O within 1.3.", "film's_making": "The film is modelled by 8 cubic, periodic and stoichiometric cells of 180 atoms, with no surface and no hydrogen of their own. A learned potential cooled each from a melt, at 10 K/ps from 1,900 to 700 K, at no pressure. r²SCAN relaxed the cells to zero pressure, though a cube keeps a shear stress of about 1 GPa, and aged them: it put a vacancy (neutral, and +2) or a proton at each O, or a hydride beside each metal atom, relaxed, undid that and relaxed again, and kept any form that was over 0.04 eV lower with no O–O or metal–metal bond. A wider search can still find lower ones. A sputtered or ALD film isn't made so, and its structure may differ.", "known_errors": "At three sites in r²SCAN with a whole hole, a 3×3×3 mesh in place of the four k-points changed the cross-section by 1% on average, and moved the edge and peaks by at most 0.1 eV, though a faint peak can come or go. No larger cell was tried, and no second code has repeated a spectrum.", "lab_check": "Six measured peaks of crystalline β-Ga₂O₃, In₂O₃ and Mg(OH)₂ were compared with our nearest ones. On the scale that we had fixed beforehand, from the highest peaks of ZnO and MgO, r²SCAN's with a whole hole were 1.0 eV off on average, or 30% of the peaks' spacing, which misses our bar of 15%. That matched different peaks of MgO, so after seeing the spectra we set the scale here on ZnO alone. On it the miss is 0.5 eV (15%) with a whole hole in either functional, which is no fresh test. Half a hole does as well on the oxides, but gives no separate first peak in the hydroxide. The heights weren't checked, and we found no measured spectrum of a film like these or of a defect.", "series": "O K edges: oxygen vacancies in amorphous In–Ga oxide (In:Ga = 1:5)", "cell": {"name": "cell 4, site 110", "atoms_with_no_defect": "In12 Ga60 O108", "side_Å": 13.06, "film's_density_g/cm³": 5.5}, "charge": "+2", "metals_about_the_vacant_site_in_the_perfect_film": "Ga3", "atoms_within_4_Å_of_the_defect_or_described_below,_by_their_numbers_in_this_cell,_xyz_in_Å": "the vacant site: 0.00 0.00 0.00; O 128: 1.41 1.12 -0.79; Ga 58: 2.09 -0.35 0.13; Ga 43: -0.10 2.12 -0.86; O 125: 1.41 -1.62 -1.02; O 152: 1.71 -0.01 1.90; Ga 55: 0.11 -0.49 2.61; Ga 56: -0.20 -1.94 -1.84; O 87: -1.51 -1.07 1.95; O 174: -1.96 -1.55 -1.42; O 94: -2.20 1.65 0.86; O 176: -1.74 1.73 -1.84; O 173: 0.19 2.38 2.31; O 110: -0.28 -1.19 -3.47; O 115: 0.46 -2.29 2.93; O 133: -0.29 3.75 -0.08; Ga 25: -1.12 -2.98 2.07; Ga 16: -3.07 2.24 -0.62; In 2: -2.25 -0.19 -3.12; Ga 33: -1.62 2.69 2.28; O 98: 0.63 2.91 -2.50; O 109: 2.66 -2.73 0.88; In 10: -3.24 0.22 2.19; O 83: 3.89 -0.28 0.58; Ga 52: -3.37 -2.07 -0.31", "O": "atom 125", "is": "the most changed O within 4 Å", "neighbours_(and_how_many_O_each_metal_has)": "Ga at 1.84 Å (4 O), Ga at 1.84 Å (4 O), Ga at 1.96 Å (5 O)", "from_the_defect_Å": 2.37, "in_the_perfect_film": "Ga at 1.87 Å (5 O), Ga at 1.96 Å (5 O), Ga at 1.99 Å (5 O)", "moved_from_there_Å": 0.54, "initial-state_shift_in_r²SCAN_eV": 0.49, "of_which_the_change_from_the_perfect_film_eV": 1.16, "absorption_in_the_perfect_film": {"cross-section_in_Mb_at_every_0.5_eV_from_528_eV": {"r²SCAN, whole hole": "0.00 0.00 0.00 0.00 0.00 0.01 0.03 0.10 0.21 0.33 0.55 0.88 1.26 1.23 0.81 0.59 0.59 0.61 0.60 0.55 0.56 0.62 0.70 0.82 0.89 0.87 0.80 0.71 0.62 0.51 0.44 0.45 0.43 0.40 0.39 0.36 0.33 0.36 0.40 0.39 0.35", "r²SCAN, half a hole": "0.00 0.00 0.00 0.00 0.01 0.03 0.07 0.13 0.20 0.30 0.44 0.61 0.95 1.33 1.21 0.84 0.72 0.68 0.58 0.55 0.58 0.64 0.76 0.88 0.98 1.08 1.09 1.03 0.87 0.70 0.62 0.59 0.52 0.49 0.46 0.41 0.41 0.45 0.48 0.46 0.42", "LAK, whole hole": "0.00 0.00 0.00 0.00 0.00 0.01 0.04 0.11 0.22 0.34 0.55 0.87 1.21 1.17 0.78 0.59 0.59 0.61 0.59 0.52 0.53 0.59 0.66 0.77 0.83 0.81 0.77 0.69 0.61 0.52 0.46 0.46 0.43 0.39 0.38 0.35 0.33 0.36 0.39 0.38 0.34"}, "peaks_in_eV_(and_Mb)": {"r²SCAN, whole hole": "534.2 (1.32), 540.0 (0.89), 547.1 (0.40)", "r²SCAN, half a hole": "534.6 (1.36), 540.8 (1.09), 547.0 (0.48)", "LAK, whole hole": "534.2 (1.27), 540.0 (0.83), 547.1 (0.39)"}, "edge_eV": {"r²SCAN, whole hole": 532.17, "r²SCAN, half a hole": 532.3, "LAK, whole hole": 532.16}, "mean_energy_eV": {"r²SCAN, whole hole": 538.97, "r²SCAN, half a hole": 539.38, "LAK, whole hole": 538.98}}, "absorption_with_the_defect": {"cross-section_in_Mb_at_every_0.5_eV_from_528_eV": {"r²SCAN, whole hole": "0.00 0.00 0.00 0.00 0.00 0.00 0.00 0.02 0.07 0.20 0.47 0.74 0.93 1.06 1.18 1.29 1.03 0.67 0.53 0.53 0.52 0.44 0.40 0.46 0.60 0.67 0.67 0.68 0.64 0.53 0.41 0.37 0.40 0.43 0.45 0.46 0.45 0.47 0.48 0.49 0.50", "r²SCAN, half a hole": "0.00 0.00 0.00 0.00 0.00 0.00 0.01 0.03 0.10 0.21 0.34 0.52 0.74 0.89 1.06 1.38 1.38 0.97 0.77 0.71 0.62 0.51 0.47 0.56 0.67 0.73 0.79 0.82 0.78 0.63 0.51 0.49 0.50 0.53 0.55 0.53 0.52 0.53 0.54 0.58 0.57", "LAK, whole hole": "0.00 0.00 0.00 0.00 0.00 0.00 0.01 0.03 0.10 0.25 0.53 0.76 0.90 1.04 1.19 1.24 0.95 0.62 0.51 0.52 0.49 0.40 0.38 0.44 0.57 0.62 0.62 0.63 0.60 0.51 0.40 0.36 0.39 0.42 0.44 0.46 0.45 0.46 0.47 0.48 0.48"}, "peaks_in_eV_(and_Mb)": {"r²SCAN, whole hole": "535.4 (1.29), 541.3 (0.68)", "r²SCAN, half a hole": "535.7 (1.46), 541.5 (0.82)", "LAK, whole hole": "535.3 (1.26), 541.4 (0.63)"}, "edge_eV": {"r²SCAN, whole hole": 532.6, "r²SCAN, half a hole": 532.65, "LAK, whole hole": 532.49}, "mean_energy_eV": {"r²SCAN, whole hole": 539.23, "r²SCAN, half a hole": 539.57, "LAK, whole hole": 539.16}}, "change_from_the_perfect_film_eV": {"edge": {"r²SCAN, whole hole": 0.43, "r²SCAN, half a hole": 0.36, "LAK, whole hole": 0.33}, "mean energy": {"r²SCAN, whole hole": 0.26, "r²SCAN, half a hole": 0.2, "LAK, whole hole": 0.18}}, "run_times": ["r²SCAN ground state, with core levels and field gradients, in VASP, 2 runs (179 to 180 atoms): 419 to 686 s each on 16 vCPUs (AMD EPYC, Intel Xeon).", "r²SCAN single point with a core hole, and its absorption at that density, in VASP, 2 runs (179 to 180 atoms): 1,260 to 2,085 s each on 16 vCPUs (AMD EPYC, Intel Xeon).", "r²SCAN single point with half a core hole, and its absorption at that density, in VASP, 2 runs (179 to 180 atoms): 2,156 to 2,425 s each on 16 vCPUs (AMD EPYC, Intel Xeon).", "LAK single point with a core hole, and its absorption at that density, in VASP, 2 runs (179 to 180 atoms): 1,986 to 2,139 s each on 16 vCPUs (AMD EPYC, Intel Xeon).", "LAK ground state, with core levels and field gradients, in VASP, 2 runs (179 to 180 atoms): 736 to 755 s each on 16 vCPUs (AMD EPYC, Intel Xeon)."]}